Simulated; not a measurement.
{"formula": "ScP", "space_group": "Fm-3m", "property": "Seebeck coefficient against doping and temperature", "of": {"carriers": "holes"}, "method": {"name": "Boltzmann equation at a constant relaxation time, on r²SCAN's bands with spin–orbit coupling", "program": "The DFT code and BoltzTraP2 26.3.1", "known_error": "In our tests on six undoped semimetals at 300 K, it had the wrong sign in four, and missed the measured coefficients by 9 to 177 μV/K. In later tests with the DFT code on ScAs and WSi₂, whose bands overlap by over 1 eV, it had the right signs, and missed their small coefficients by up to 7 μV/K. Our only test on a doped crystal whose bands overlap by over 0.1 eV in r²SCAN was Cu₃SbSe₄, which is really a semiconductor, and there it missed measured coefficients by up to 340 μV/K."}, "notes": ["Each mass is that of one parabolic band with as many holes and the same conductivity or Seebeck coefficient. Those are of the holes alone, and count the undoped crystal's own among them.", "While one sign of carrier conducts, the coefficient depends on how the relaxation time changes with energy, and not on its length. The second set of values has scattering in proportion to the density of states, which in doped crystals missed measurements by more, nearly always falling short, and sometimes had the wrong sign. Among undoped semimetals it had the measured sign in CoSi, NbP, NbAs, TaAs and ScAs, but on r²SCAN's bands not in Fe₂VAl.", "Doping only moves the Fermi level in the static crystal's bands, which is crude at 10²¹ per cm³. Phonon drag and polarons are left out, and whether the crystal can be so doped or so heated isn't calculated."], "caution": "Some of these results are doubtful; see the notes after them.", "values": {"net_doping_per_cm3": [1e+18, 1e+19, 1e+20, 1e+21], "seebeck_coefficient_microvolt_per_K": {"300 K": [-4, -4, -4, 0], "600 K": [-8, -8, -7, 0], "900 K": [-11, -11, -10, 1]}, "seebeck_coefficient_with_scattering_by_density_of_states_microvolt_per_K": {"300 K": [-2, -2, -2, -2], "600 K": [-4, -4, -4, -4], "900 K": [-6, -6, -6, -5]}, "conductivity_over_relaxation_time_1e18_per_ohm_m_s": {"300 K": [150, 150, 150, 140], "600 K": [150, 150, 150, 140], "900 K": [150, 150, 150, 140]}, "undoped_seebeck_coefficient_microvolt_per_K": {"300 K": -4, "600 K": -8, "900 K": -11}, "undoped_seebeck_coefficient_with_scattering_by_density_of_states_microvolt_per_K": {"300 K": -2, "600 K": -4, "900 K": -6}, "undoped_conductivity_over_relaxation_time_1e18_per_ohm_m_s": {"300 K": 150, "600 K": 150, "900 K": 150}, "undoped_carriers_of_each_sign_per_cm3": {"300 K": 7.1e+20, "600 K": 7.3e+20, "900 K": 7.7e+20}, "fermi_level_below_the_valence_band_top_eV": {"300 K": [0.73, 0.73, 0.75, 0.91], "600 K": [0.73, 0.73, 0.75, 0.91], "900 K": [0.73, 0.73, 0.75, 0.91]}, "conductivity_mass_in_electron_masses": {"300 K": [0.29, 0.29, 0.3, 0.35], "600 K": [0.3, 0.3, 0.3, 0.36], "900 K": [0.31, 0.31, 0.31, 0.37]}, "seebeck_mass_in_electron_masses": {"300 K": [0.45, 0.45, 0.46, 0.54], "600 K": [0.46, 0.46, 0.46, 0.55], "900 K": [0.47, 0.47, 0.48, 0.56]}, "highest_power_factor_over_relaxation_time_1e10_W_per_m_K2_s": {"900 K": 0.008}, "doping_at_that_power_factor_per_cm3": {"900 K": 1e+21}, "seebeck_coefficient_at_that_power_factor_microvolt_per_K": {"900 K": 1}, "overlap_of_these_bands_eV": 1.19}, "structure": {"cell": {"a": 5.318}, "sites": [["Sc", "4a", 0, 0, 0], ["P", "4b", 0.5, 0.5, 0.5]], "relaxed_in": "r²SCAN", "starting_structure": "a measured one from the Crystallography Open Database"}, "ground_state": {"method": "r²SCAN", "program": "dft", "energy_above_hull_meV_per_atom": 0, "magnetic_order": "none"}, "notes_on_the_results": {"notes": ["The undoped crystal's own electrons and holes change the coefficient by 10 μV/K or more up to 10²¹ per cm³ at 300 K, up to 10²¹ at 600 K and up to 10²¹ at 900 K, and the second set's often at heavier doping and lower temperature too. Those values, of which some even have their sign reversed, hang on the overlap, and on giving electrons and holes the same relaxation time. r²SCAN can close a real gap. HSE06 gives these bands no gap.", "The bands have an overlap of 1.19 eV, against an overlap of 1.16 eV without spin–orbit coupling. A narrow gap or an overlap can change much with the method, and these results with it.", "Within 0.3 eV of their top, the valence bands have maxima at Γ (one valley, shared by 2 bands) and at Γ (one valley, 0.08 eV lower).", "BoltzTraP2 interpolated the bands from 618 k-points that symmetry leaves distinct, and misses further points in and around the overlap by about 1 meV.", "If the real crystal has a gap, even HSE06 may leave it too narrow or closed, since the structure was relaxed without one, which can move the bonds that set it.", "The undoped values hang on the overlap, and the coefficient above all on the assumption that electrons and holes have the same relaxation time.", "The highest power factor is sought among the dopings of 10¹⁷ to 10²¹ per cm³ that give the coefficient the carriers' own sign, and leave the Fermi level within 0.5 eV of the overlap. At 900 K it is still rising at one of those limits. At 300 and 600 K there is no such doping. At 900 K its coefficient is under 100 μV/K in size, so the carriers' own conduction of heat would leave a poor thermoelectric."]}, "run_times": {"this_property": ["r²SCAN+SOC single point with band energies, 4 runs (2 atoms, 11×11×11 k-mesh): from 6 s (bands at 45 k-points) to 11 s (bands at 245 k-points) on 4 vCPUs (AMD EPYC), summing to 34 s.", "BoltzTraP2, band interpolation and Boltzmann transport (2 atoms, 8 bands, 618 irreducible k-points): 52 s on 4 vCPUs (AMD EPYC).", "BoltzTraP2, band interpolation and search for valleys (2 atoms, 8 bands, 618 irreducible k-points): 57 s on 4 vCPUs (AMD EPYC).", "Together these used 9.5 vCPU-minutes."]}}